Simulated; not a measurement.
{"formula": "NaTlCaBr4", "space_group": "Imma", "property": "spin–orbit splittings at the band edges", "method": {"name": "r²SCAN with spin–orbit coupling", "program": "dft", "known_error": "In our tests on 11 semiconductors with no atom heavier than tellurium, r²SCAN's split-off energies were typically 5% under the measured ones (in Carrier and Wei, arXiv:cond-mat/0403409), while its gaps are usually too narrow, and its spin splittings have had only one test against measurement (Sakano et al., arXiv:1205.3005)."}, "notes": ["The bands, and so the gap, were made self-consistent with spin–orbit coupling, with no atom moved.", "The crystal has an inversion, which with time reversal keeps every level twofold, so no band's spins are split.", "The ground state's gap with the coupling is from another run, whose band edges were sought in another way.", "Coordinates of k are in the reciprocal axes of the conventional cell.", "The remaining notes are on the crystal's structure and ground state.", "Without spin–orbit coupling, the gap in r²SCAN+rVV10 of a halide of Tl or Pb is typically about 10% too narrow.", "With spin–orbit coupling a gap in r²SCAN+rVV10 is usually too narrow, so it needn't be nearer the real one than the gap without."], "caution": "The crystal's structure or ground state is in some doubt; see the notes after the results.", "structure": {"cell": {"a": 8.833, "b": 10.134, "c": 10.429}, "sites": [["Na", "4a", 0, 0, 0], ["Tl", "4e", 0, 0.25, 0.6934], ["Ca", "4c", 0.25, 0.25, 0.25], ["Br", "8h", 0, 0.0637, 0.2718], ["Br", "8i", 0.2067, 0.25, -0.0216]], "relaxed_in": "r²SCAN+rVV10", "starting_structure": "a calculated one from the Alexandria database"}, "values": {"r²SCAN_gap_without_the_coupling_eV": 4.22, "r²SCAN_gap_with_the_coupling_eV": 3.89, "valence_top_at": "near k = (0.48, 0.48, 0.5)", "conduction_bottom_at": "zone-boundary point k = (0, 0.5, 0.5)", "valence_spin_splitting_meV": 0, "valence_spin_splitting_coefficient_α_eV_Å": 0, "conduction_spin_splitting_meV": 0, "conduction_spin_splitting_coefficient_α_eV_Å": 0}, "ground_state": {"method": "r²SCAN+rVV10", "program": "dft", "energy_above_hull_meV_per_atom": 61, "magnetic_order": "none"}, "notes_on_the_results": {"notes": ["Without the coupling, neither edge is a threefold level that lies clear of the other bands, so no split-off energy is given.", "The remaining notes are on the crystal's structure and ground state.", "The crystal's relaxation moved far from the starting structure."]}, "run_times": {"this_property": ["r²SCAN single point, 2 runs (14 atoms): 13 s (3×3×3 k-mesh) and 25 s (96 k-points) on 4 vCPUs (Intel Xeon).", "r²SCAN single point with band energies, 2 runs (14 atoms, 3×3×3 k-mesh): 14 s (bands at 36 k-points) and 19 s (bands at 45 k-points) on 16 vCPUs (Intel Xeon).", "r²SCAN single point with band energies (14 atoms, 3×3×3 k-mesh, bands at 15 k-points): 19 s on 4 vCPUs (Intel Xeon).", "r²SCAN+SOC single point with band energies (14 atoms, 3×3×3 k-mesh, with a search for the band edges over many further k-points): 20 s on 16 vCPUs (Intel Xeon).", "Together these used 18 vCPU-minutes."]}}